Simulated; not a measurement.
{"material": "amorphous SiO₂/largely crystalline HfO₂ with an oxide layer of 50% Eu and 50% Zr", "family": "dipole layers between amorphous silica and largely crystalline hafnia", "design": {"dopant": "Zr", "codopant": "Eu", "share": 50}, "added_cations_1e14_per_cm2": {"Eu": 3.63, "Zr": 3.63}, "method": "Learned potentials made this structure. NEP89 quenched the two films, and PET-MAD relaxed them, and then, with every mass set to 25 u, melted the middle of the stack at 5000 K, held it at 3200 K for 4.5 ps, cooled it to 1400 K in 9 ps and then to 100 K, and relaxed it. r²SCAN in VASP at 420 eV (PAW, Γ point, dipole correction) then relaxed it for up to 12 steps, towards 0.12 eV/Å. Atoms tagged 0 stayed where the potentials put them, and those tagged 2 moved as one body. A threshold shift is the vacuum step of a blank, which is the same stack with a layer of HfO₂, less this stack's. The learned potential is poor for open 4f shells, so it melted Y in place of Eu, and only the DFT relaxation tells the two apart. There Eu is trivalent, with its 4f electrons held in the core, so their levels are left out of the gap. Our DFT code has no PAW file of Eu, Gd or Yb with 4f in the core, so VASP calculated these cells. The undoped ones are our DFT code's.", "check_against_measurements": "This method missed its check: for six elements, differences between mean shifts were 0.32 V off, where 0.25 was allowed and predicting no change gives 0.44. That supports a large change's direction, and not its size. The other quantities are unchecked. No measured shift was compared for Eu. No measured shift was compared for Zr.", "limits": "There is no silicon channel, gate metal or fixed charge, and the layer was put at the interface by hand. The potentials have no explicit long-range electrostatics. PET-MAD's energies favour large dipoles more than r²SCAN's do, so it probably exaggerates differences between layers. The slab's free faces can set its gap. The melt's height is fixed by an assumed volume for each oxide, which the added thickness mostly repeats.", "note": "This is one small glass. Its step scatters from glass to glass by 0.6 to 1.2 V, depending on the layer, so only the mean of many is a prediction. A state's shares are of its weight inside VASP's PAW spheres, and another division would give other shares.", "zero_of_the_shifts": "The blank only adds HfO₂ to HfO₂, which should shift nothing, yet its vacuum step lies 0.26 ± 0.05 V from that of the stack with no layer, for an unknown cause. So the zero of these shifts is unsure by about that much, and those from the blank were mostly more negative than the measured ones.", "threshold_shift_of_all_cells_V": {"mean": -0.274, "standard_error": 0.07, "cells": 127, "mean_from_the_stack_with_no_layer": -0.013}, "r2SCAN": {"vacuum_step_hafnia_less_silica_eV": -1.118, "slab_gap_eV": 4.28, "highest_filled_state_shares": {"O": 0.92, "Si": 0.0, "Hf": 0.06, "Zr": 0.01, "Eu": 0.01}, "lowest_empty_state_shares": {"O": 0.15, "Si": 0.0, "Hf": 0.83, "Zr": 0.02, "Eu": 0.0}, "threshold_shift_V": -0.809, "largest_force_left_eV_per_angstrom": 0.102, "dopants": {"Eu": {"effective_coordination_number": 5.23, "oxygen_bond_angstrom": 2.285, "share_of_its_oxygens_on_Si": 0.61, "share_of_its_oxygens_on_Hf": 0.33}, "Zr": {"effective_coordination_number": 4.92, "oxygen_bond_angstrom": 2.062, "share_of_its_oxygens_on_Si": 0.14, "share_of_its_oxygens_on_Hf": 0.81}}, "Si_O_Si_bridges": 43, "oxygens_on_one_Si": 10, "O_O_bonds": 0}, "structure_from_the_learned_potentials": {"cell_angstrom": [10.5, 10.5, 29.0], "elements": "O O O O Si O O Si Si Si O O Si O O O O Si Si O O O O O Si Si O Si O O O O O Si Si Si O Si Si Si Si O O O O O O Si O O O O O O O O O O Si Si Si O O Si O O Si O O O Si O O O O O Hf O O Hf O O O O Hf O O O O O O O Hf O Hf O Hf O O Hf O O Hf Hf Hf Hf O Hf Hf O O Hf O O Hf O O O O O O Hf Hf O Hf O O O O O Hf Hf Hf O O Hf O Hf O O Hf O O O O O O O O Zr Eu Eu O O O Zr Zr Eu O O O O O Zr Eu O", "tags": "1011010000011000100100010110010101111111100011011001010111101110100100012111122221221221111122111222111211122112121221212111211212122222122112221111111111111111111111", "positions_angstrom": [[2.119, 5.93, 10.61], [8.428, 9.501, 7.492], [1.262, 2.525, 9.678], [0.195, 6.596, 13.044], [6.46, 1.243, 6.015], [6.383, 6.848, 11.331], [7.334, 5.438, 5.732], [0.918, 10.482, 6.53], [5.293, 10.36, 8.26], [8.407, 6.592, 6.191], [3.147, 2.494, 6.098], [8.686, 5.001, 12.714], [7.368, 8.086, 11.259], [2.041, 4.934, 6.069], [6.105, 4.55, 7.982], [6.341, 0.931, 7.608], [5.3, 10.425, 9.866], [0.314, 2.493, 8.342], [7.405, 8.448, 8.187], [2.253, 9.751, 10.161], [0.814, 1.424, 7.252], [8.409, 8.034, 5.36], [5.873, 8.886, 7.799], [4.758, 5.349, 10.102], [0.693, 5.272, 6.936], [6.321, 0.226, 11.079], [4.185, 3.312, 12.742], [3.574, 0.929, 6.144], [9.287, 2.164, 8.735], [5.015, 2.858, 10.039], [3.861, 0.274, 7.619], [3.81, 9.773, 12.566], [2.281, 0.068, 5.632], [0.859, 9.402, 9.364], [0.78, 8.149, 13.391], [9.499, 6.165, 11.984], [4.334, 6.234, 12.72], [0.867, 6.39, 9.764], [9.189, 1.174, 10.043], [7.741, 3.773, 13.103], [3.033, 8.975, 11.379], [7.872, 6.982, 7.683], [10.147, 10.115, 5.581], [5.003, 0.852, 5.346], [8.707, 7.574, 11.941], [0.424, 7.951, 9.856], [0.218, 3.897, 7.601], [5.31, 2.865, 11.655], [1.688, 1.296, 12.184], [9.927, 5.966, 6.165], [1.153, 6.205, 8.164], [6.682, 9.403, 11.967], [7.592, 0.254, 5.355], [10.308, 9.394, 13.399], [3.555, 4.084, 8.109], [7.682, 0.846, 10.466], [4.083, 7.927, 10.693], [6.72, 3.627, 11.857], [0.975, 2.452, 11.29], [6.264, 4.364, 6.35], [4.798, 6.545, 11.183], [10.154, 10.406, 9.798], [10.03, 5.715, 10.516], [4.898, 4.13, 9.023], [9.868, 1.929, 11.336], [6.743, 2.852, 5.901], [3.355, 4.049, 6.484], [1.061, 3.756, 12.183], [0.94, 9.397, 7.734], [4.732, 4.597, 5.795], [8.635, 9.6, 5.883], [7.638, 8.568, 9.758], [4.477, 9.555, 21.839], [7.013, 8.822, 14.831], [0.205, 9.978, 18.744], [4.328, 10.359, 15.339], [7.149, 2.657, 19.484], [7.246, 0.808, 23.599], [1.948, 9.553, 21.633], [0.706, 2.555, 23.221], [7.246, 7.811, 23.611], [2.397, 8.288, 17.708], [7.246, 4.304, 23.605], [4.803, 4.309, 23.648], [4.381, 7.923, 18.051], [4.803, 7.803, 23.65], [4.482, 2.557, 21.834], [8.4, 7.912, 20.014], [5.499, 2.209, 18.446], [8.528, 4.271, 19.996], [0.392, 2.197, 18.054], [7.949, 9.076, 17.864], [5.951, 2.556, 23.228], [9.725, 9.554, 21.842], [4.508, 4.138, 18.33], [3.411, 5.928, 18.046], [0.647, 0.507, 16.865], [4.804, 0.808, 23.65], [7.197, 6.064, 21.65], [5.95, 9.555, 23.231], [8.539, 2.466, 13.637], [3.299, 7.856, 19.98], [4.385, 1.018, 17.034], [0.701, 6.056, 23.224], [1.901, 2.601, 19.389], [1.993, 9.51, 19.417], [2.801, 0.824, 20.049], [3.363, 7.805, 22.119], [5.946, 6.056, 23.231], [7.791, 0.752, 19.864], [6.042, 4.516, 19.554], [8.61, 7.807, 22.132], [1.484, 0.97, 15.032], [7.196, 9.557, 21.646], [7.397, 6.039, 19.571], [4.48, 6.057, 21.831], [10.058, 4.309, 23.652], [2.539, 0.264, 17.577], [1.999, 7.808, 23.597], [4.278, 2.435, 15.417], [9.726, 6.059, 21.838], [1.878, 6.116, 19.453], [6.92, 9.43, 19.504], [3.195, 4.258, 20.006], [3.366, 4.306, 22.116], [10.055, 9.162, 16.476], [5.349, 4.701, 16.626], [1.953, 2.558, 21.633], [8.712, 6.168, 18.056], [2.0, 4.302, 23.59], [8.076, 2.669, 15.766], [3.368, 0.806, 22.116], [8.614, 4.308, 22.131], [10.059, 0.807, 23.65], [9.729, 2.559, 21.838], [0.705, 9.553, 23.223], [0.666, 7.702, 19.727], [8.616, 0.807, 22.128], [1.999, 0.803, 23.587], [5.976, 7.445, 19.2], [9.841, 8.034, 18.216], [1.95, 6.062, 21.637], [10.057, 7.804, 23.655], [7.202, 2.561, 21.644], [5.592, 1.293, 12.06], [4.322, 7.487, 16.075], [9.656, 3.913, 16.006], [3.136, 2.758, 17.824], [0.771, 4.403, 19.385], [2.298, 6.733, 16.218], [3.329, 1.159, 13.769], [4.977, 8.632, 14.28], [9.369, 1.047, 15.676], [0.715, 6.249, 17.502], [5.189, 9.819, 18.303], [4.715, 4.249, 14.86], [9.801, 4.331, 17.908], [2.227, 5.439, 12.681], [6.832, 1.052, 16.252], [1.924, 8.131, 12.231], [2.884, 5.191, 14.954], [6.841, 4.0, 14.474], [1.614, 7.842, 14.745], [8.026, 9.907, 16.028], [10.348, 1.027, 13.578], [8.091, 3.093, 17.779]]}, "structure_after_r2SCAN": {"cell_angstrom": [10.5, 10.5, 29.0], "elements": "O O O O Si O O Si Si Si O O Si O O O O Si Si O O O O O Si Si O Si O O O O O Si Si Si O Si Si Si Si O O O O O O Si O O O O O O O O O O Si Si Si O O Si O O Si O O O Si O O O O O Hf O O Hf O O O O Hf O O O O O O O Hf O Hf O Hf O O Hf O O Hf Hf Hf Hf O Hf Hf O O Hf O O Hf O O O O O O Hf Hf O Hf O O O O O Hf Hf Hf O O Hf O Hf O O Hf O O O O O O O O Zr Eu Eu O O O Zr Zr Eu O O O O O Zr Eu O", "tags": "1011010000011000100100010110010101111111100011011001010111101110100100012111122221221221111122111222111211122112121221212111211212122222122112221111111111111111111111", "positions_angstrom": [[2.108, 5.916, 10.613], [8.428, 9.501, 7.492], [1.292, 2.526, 9.646], [0.198, 6.566, 12.966], [6.46, 1.243, 6.015], [6.343, 6.888, 11.236], [7.334, 5.438, 5.732], [0.918, 10.482, 6.53], [5.293, 10.36, 8.26], [8.407, 6.592, 6.191], [3.147, 2.494, 6.098], [8.711, 4.952, 12.7], [7.365, 8.095, 11.237], [2.041, 4.934, 6.069], [6.105, 4.55, 7.982], [6.341, 0.931, 7.608], [5.294, 10.422, 9.866], [0.314, 2.493, 8.342], [7.405, 8.448, 8.187], [2.238, 9.77, 10.08], [0.814, 1.424, 7.252], [8.409, 8.034, 5.36], [5.873, 8.886, 7.799], [4.735, 5.326, 10.112], [0.693, 5.272, 6.936], [6.306, 0.237, 11.082], [4.195, 3.375, 12.704], [3.574, 0.929, 6.144], [9.287, 2.164, 8.735], [5.02, 2.845, 10.016], [3.861, 0.274, 7.619], [3.865, 9.74, 12.443], [2.281, 0.068, 5.632], [0.825, 9.39, 9.351], [0.783, 8.103, 13.329], [9.484, 6.124, 11.942], [4.331, 6.36, 12.681], [0.862, 6.378, 9.758], [9.165, 1.164, 10.024], [7.751, 3.73, 13.063], [3.019, 8.984, 11.285], [7.872, 6.982, 7.683], [10.147, 10.115, 5.581], [5.003, 0.852, 5.346], [8.673, 7.522, 11.924], [0.401, 7.935, 9.846], [0.218, 3.897, 7.601], [5.312, 2.889, 11.628], [1.722, 1.206, 12.072], [9.927, 5.966, 6.165], [1.153, 6.205, 8.164], [6.706, 9.418, 11.961], [7.592, 0.254, 5.355], [10.266, 9.309, 13.425], [3.555, 4.084, 8.109], [7.657, 0.875, 10.464], [4.02, 7.917, 10.555], [6.729, 3.639, 11.813], [1.002, 2.398, 11.244], [6.264, 4.364, 6.35], [4.758, 6.581, 11.119], [10.108, 10.377, 9.788], [10.016, 5.68, 10.474], [4.898, 4.13, 9.023], [9.885, 1.918, 11.287], [6.743, 2.852, 5.901], [3.355, 4.049, 6.484], [1.064, 3.656, 12.202], [0.94, 9.397, 7.734], [4.732, 4.597, 5.795], [8.635, 9.6, 5.883], [7.663, 8.597, 9.749], [4.477, 9.453, 21.688], [7.048, 8.635, 14.747], [0.219, 9.869, 18.622], [4.337, 10.258, 15.284], [7.172, 2.562, 19.351], [7.246, 0.707, 23.447], [1.948, 9.451, 21.482], [0.706, 2.454, 23.07], [7.245, 7.709, 23.459], [2.423, 8.198, 17.591], [7.245, 4.202, 23.454], [4.802, 4.207, 23.496], [4.408, 7.814, 17.968], [4.802, 7.701, 23.499], [4.481, 2.456, 21.683], [8.412, 7.803, 19.878], [5.527, 2.111, 18.331], [8.547, 4.18, 19.858], [0.411, 2.084, 17.948], [7.977, 8.975, 17.735], [5.951, 2.454, 23.076], [9.724, 9.453, 21.69], [4.519, 4.031, 18.262], [3.419, 5.823, 17.962], [0.661, 0.408, 16.772], [4.804, 0.706, 23.499], [7.197, 5.962, 21.498], [5.949, 9.453, 23.08], [8.488, 2.372, 13.552], [3.311, 7.755, 19.849], [4.397, 0.904, 16.966], [0.7, 5.954, 23.072], [1.911, 2.488, 19.259], [2.003, 9.41, 19.288], [2.822, 0.724, 19.92], [3.363, 7.704, 21.967], [5.945, 5.955, 23.08], [7.802, 0.654, 19.72], [6.064, 4.403, 19.456], [8.61, 7.705, 21.981], [1.52, 0.91, 14.973], [7.195, 9.455, 21.494], [7.411, 5.933, 19.433], [4.48, 5.956, 21.68], [10.058, 4.208, 23.501], [2.54, 0.164, 17.49], [1.999, 7.707, 23.446], [4.37, 2.353, 15.393], [9.726, 5.957, 21.686], [1.877, 6.004, 19.338], [6.951, 9.333, 19.362], [3.2, 4.15, 19.884], [3.366, 4.205, 21.964], [10.102, 9.025, 16.37], [5.427, 4.653, 16.619], [1.952, 2.456, 21.482], [8.723, 6.075, 17.924], [1.999, 4.201, 23.439], [8.087, 2.538, 15.686], [3.368, 0.704, 21.965], [8.614, 4.206, 21.979], [10.059, 0.705, 23.499], [9.728, 2.458, 21.687], [0.704, 9.451, 23.071], [0.685, 7.601, 19.592], [8.616, 0.705, 21.976], [1.999, 0.702, 23.435], [6.014, 7.337, 19.052], [9.854, 7.926, 18.102], [1.95, 5.96, 21.486], [10.057, 7.702, 23.503], [7.201, 2.46, 21.492], [5.578, 1.316, 12.062], [4.347, 7.368, 16.017], [9.685, 3.78, 15.875], [3.163, 2.653, 17.726], [0.798, 4.292, 19.242], [2.324, 6.648, 16.155], [3.382, 1.113, 13.692], [4.985, 8.474, 14.161], [9.405, 0.954, 15.616], [0.731, 6.148, 17.4], [5.2, 9.711, 18.216], [4.778, 4.179, 14.877], [9.824, 4.248, 17.769], [2.251, 5.362, 12.717], [6.888, 0.906, 16.124], [1.871, 8.213, 12.138], [2.939, 5.077, 14.959], [6.874, 3.952, 14.442], [1.704, 7.718, 14.607], [8.088, 9.759, 15.884], [10.357, 0.985, 13.501], [8.101, 3.012, 17.654]]}, "run_times": ["melt and quench of 2 cells with the learned potential PET-MAD, 64 runs (166 atoms): 3,130 to 5,239 s each on 4 vCPUs (AMD EPYC, Intel Xeon).", "r²SCAN relaxation in VASP, 128 runs (166 atoms): 823 to 12,157 s each on 16 vCPUs (AMD EPYC, Intel Xeon).", "HSE06 single point in VASP, 4 runs (166 atoms): 1,653 to 2,322 s each on 16 vCPUs (AMD EPYC, Intel Xeon)."]}